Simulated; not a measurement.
{"formula": "Cd2VCl6", "space_group": "R-3", "property": "refractive index and optical absorption", "method": {"name": "r²SCAN+U+rVV10 by independent particles, moved to HSE06's gap, without excitons, local fields, phonons or spin–orbit coupling", "program": "dft", "known_error": "We have no test on magnets, and in our tests on 54 other crystals with direct gaps over 1.2 eV, it missed the refractive index measured below the gap by 3% on average."}, "notes": ["In a magnet one shift for all transitions is crude, and those within an ion's own shell, which colour many such crystals, are missing.", "The onsets share the error of HSE06's gap. In our tests on 44 magnetic insulators of 3d metals, HSE06 missed the measured gap, mostly an edge of absorption, by 0.7 eV on average, and was usually too wide.", "The remaining notes are on the crystal's structure and ground state.", "In our tests on five chlorides and bromides, the gap in r²SCAN with a U was up to 1.5 eV too narrow.", "r²SCAN+U+rVV10 can choose the wrong magnetic order, or give one to a crystal that really has none."], "caution": "Some of these results are doubtful; see the notes after them.", "values": {"refractive_index_at_long_wavelengths": 1.88, "electronic_permittivity": 3.52, "refractive_index_at_589_nm": 1.92, "birefringence_at_long_wavelengths": 0.004, "birefringence_at_589_nm": 0.006, "abbe_number": 29, "onset_of_direct_absorption_at_1_per_μm_eV": 3.75, "onset_above_band_gap_eV": 0.66, "onset_of_direct_absorption_at_10_per_μm_eV": 4.06, "direct_absorption_at_589_nm_per_μm": 0, "efficiency_of_an_ideal_solar_cell_0.5_μm_thick_by_direct_absorption_percent": 0.8}, "structure": {"cell": {"a": 6.434, "c": 17.852}, "sites": [["Cd", "6c", 0, 0, 0.1901], ["V", "3a", 0, 0, 0], ["Cl", "18f", 0.0215, 0.3192, 0.084]], "relaxed_in": "r²SCAN+U+rVV10 (U = 1 eV on V)", "starting_structure": "a calculated one from the Alexandria database"}, "ground_state": {"method": "r²SCAN+U+rVV10", "program": "dft", "energy_above_hull_meV_per_atom": 48, "magnetic_order": "antiferromagnetic"}, "notes_on_the_results": {"notes": ["Every transition is moved up by 0.79 eV, which makes the least direct gap 3.15 eV, as in HSE06. The band gap in HSE06 is 3.09 eV, and without phonons nothing is absorbed between the two.", "The transition across r²SCAN+U+rVV10's least direct gap is forbidden or nearly so: its Kane energy 2|p|²/m is under 0.01 eV. The first transition at that point whose mean Kane energy is 1 eV or more lies 2.26 eV higher.", "Direct absorption that is under 1 per μm, but can still matter in a thick piece, begins at the least direct gap of 3.15 eV.", "The polarisations' onsets lie close together: their spread, from where one reaches 1 per μm to where all do, is 0.04 eV.", "Up to 10 eV, the mean ε₂, smoothed by 0.1 eV, has peaks of 0.92 at 4.1 eV, 4.7 at 7.9 eV and 4.5 at 9.1 eV.", "Sunlight (AM1.5G) offers 1.4 mA/cm² above the band gap of 3.09 eV, of which a film 500 nm thick on a mirror, with no reflection at its front, absorbs 0.3 by direct transitions. With only the radiative loss of a perfect absorber with that gap, a film's efficiency would be 0.8%.", "The order of its spins splits polarisations that the given structure makes alike, so the spread of the onsets is unsure, and the birefringence may owe something to that order."]}, "run_times": {"this_property": ["HSE06 single point with band energies (18 atoms, 18 k-points, bands at 7 k-points, spin-polarised): 3.9 min on 16 vCPUs (Intel Xeon).", "r²SCAN+U+rVV10 single point with independent-particle optics (18 atoms, 108 k-points, 184 bands, k·p interpolation between the k-points, spin-polarised): 84 s on 16 vCPUs (AMD EPYC).", "r²SCAN+U+rVV10 single point with independent-particle optics (18 atoms, 108 k-points, 1 k-point for the optics, 41 empty bands, spin-polarised): 62 s on 16 vCPUs (Intel Xeon).", "Together these used 1.7 vCPU-hours."]}}